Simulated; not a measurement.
{"formula": "Ag3PSe4", "space_group": "Pmn2_1", "property": "Bader charges", "method": {"name": "r²SCAN, with Bader's analysis of the density", "program": "our DFT code", "known_error": "In our tests on over 100 crystals, our DFT code's and VASP's mean charges of an element differed by 0.01 e in the median, and by about 0.3 e at most, in perchlorates, where our DFT code's match a calculation with all the electrons."}, "notes": ["A Bader charge is not an oxidation state: in a salt it's usually smaller, and in an alloy it also counts how the atoms share the space.", "Our own script averages the atoms' charges, and gives any maximum of the density on a bond between two like atoms of a non-metal or metalloid to those atoms.", "The remaining notes are on the crystal's structure and ground state.", "r²SCAN puts Cu's and Ag's filled d levels too high, so such a compound's gap is typically 0.6 to 1.1 eV too narrow, and can close."], "caution": "The crystal's structure or ground state is in some doubt; see the notes after the results.", "structure": {"cell": {"a": 7.957, "b": 7.346, "c": 6.675}, "sites": [["Ag", "2a", 0, 0.1626, 0], ["Ag", "4b", 0.2045, 0.2793, 0.3771], ["P", "2a", 0, 0.7986, 0.4069], ["Se", "2a", 0, 0.0644, 0.5688], ["Se", "2a", 0, 0.811, 0.0736], ["Se", "4b", 0.225, 0.6372, 0.5024]], "relaxed_in": "r²SCAN", "starting_structure": "a calculated one from the Materials Project"}, "values": {"mean_charges_e": {"Ag": 0.34, "P": 0.52, "Se": -0.39}, "mean_basin_volumes_Å3": {"Ag": 22.0, "P": 15.4, "Se": 28.4}}, "ground_state": {"method": "r²SCAN", "program": "our DFT code", "energy_above_hull_meV_per_atom": 2, "magnetic_order": "none"}, "notes_on_the_results": {"notes": ["The remaining notes are on the crystal's structure and ground state.", "The crystal's relaxation moved far from the starting structure."]}, "run_times": {"this_property": ["Our DFT code, r²SCAN single point with Bader charges (16 atoms, 120 k-points): 69 s on 4 vCPUs (Intel Xeon)."]}}